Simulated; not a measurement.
{"formula": "TlNbV2O8", "space_group": "Pnma", "property": "Bader charges", "method": {"name": "r²SCAN, with Bader's analysis of the density", "program": "our DFT code", "known_error": "In our tests on over 100 crystals, our DFT code's and VASP's mean charges of an element differed by 0.01 e in the median, and by about 0.3 e at most, in perchlorates, where our DFT code's match a calculation with all the electrons."}, "notes": ["Sites are numbered by element in the order of the structure's list, and are given only where an element's atoms differ by 0.05 e or more.", "A Bader charge is not an oxidation state: in a salt it's usually smaller, and in an alloy it also counts how the atoms share the space.", "Our own script averages the atoms' charges, and gives any maximum of the density on a bond between two like atoms of a non-metal or metalloid to those atoms.", "The values leave out spin–orbit coupling.", "The remaining notes are on the crystal's structure and ground state.", "In our tests on thirteen oxides of pentavalent V, the gap in r²SCAN was from 13% narrower than the measured one to 30% wider, and more often wider."], "values": {"mean_charges_e": {"Tl": 0.87, "Nb": 2.96, "V": 2.28, "O": -1.05}, "charges_of_unlike_sites_e": {"O1": -0.88, "O2": -1.11, "O3": -0.89, "O4": -1.07, "O5": -1.11, "O6": -1.11}, "mean_basin_volumes_Å3": {"Tl": 30.0, "Nb": 8.9, "V": 7.6, "O": 16.1}}, "structure": {"cell": {"a": 15.041, "b": 5.603, "c": 8.815}, "sites": [["Tl", "4c", 0.1185, 0.25, 0.069], ["Nb", "4c", 0.3763, 0.25, 0.1752], ["V", "4c", 0.2153, 0.25, 0.48], ["V", "4c", 0.476, 0.25, 0.793], ["O", "4c", 0.1316, 0.25, 0.3655], ["O", "4c", 0.3119, 0.25, 0.3677], ["O", "4c", 0.3946, 0.25, 0.6731], ["O", "4c", 0.4371, 0.25, 0.9765], ["O", "8d", 0.0427, -0.0001, 0.7455], ["O", "8d", 0.2083, 0.5066, 0.5915]], "relaxed_in": "r²SCAN", "starting_structure": "a calculated one from the Materials Project"}, "ground_state": {"method": "r²SCAN", "program": "our DFT code", "energy_above_hull_meV_per_atom": 0, "magnetic_order": "none"}, "run_times": {"this_property": ["Our DFT code, r²SCAN single point with Bader charges (48 atoms, 60 k-points): 44 s on 16 vCPUs (Intel Xeon)."]}}